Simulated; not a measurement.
{"formula": "Pr2O3", "space_group": "Ia-3", "property": "refractive index and optical absorption", "method": {"name": "r²SCAN by independent particles, moved to HSE06's gap, without excitons, local fields, phonons or spin–orbit coupling", "program": "our DFT code"}, "notes": ["The 4f electrons of Pr are held in the core, so every transition from or to them is missing, and the real crystal can absorb light below these onsets.", "The remaining notes are on the crystal's structure and ground state.", "Pr is calculated as trivalent, with its 4f electrons held in the core, so their moment and levels are left out. Its PAW file is pslibrary's, regenerated with an added f projector that was set by agreement with VASP.", "Pr's filled 4f level can really lie above the anions' bands, and narrow the gap greatly.", "The gap in r²SCAN is usually too narrow, unless a real 4f level lies inside it."], "values": {"refractive_index_at_long_wavelengths": 1.95, "electronic_permittivity": 3.81, "refractive_index_at_589_nm": 1.99, "abbe_number": 36, "onset_of_direct_absorption_at_1_per_μm_eV": 5.12, "onset_above_band_gap_eV": 0.08, "onset_of_direct_absorption_at_10_per_μm_eV": 5.71, "direct_absorption_at_589_nm_per_μm": 0, "efficiency_of_an_ideal_solar_cell_0.5_μm_thick_by_direct_absorption_percent": 0.0}, "structure": {"cell": {"a": 11.264}, "sites": [["Pr", "8a", 0, 0, 0], ["Pr", "24d", 0.2804, 0, 0.25], ["O", "48e", 0.1007, 0.1406, 0.6284]], "relaxed_in": "r²SCAN", "starting_structure": "a calculated one from the Materials Project"}, "ground_state": {"method": "r²SCAN", "program": "our DFT code", "energy_above_hull_meV_per_atom": 0, "magnetic_order_without_4f_moments": "none"}, "notes_on_the_results": {"notes": ["Every transition is moved up by 0.97 eV, which makes the least direct gap 5.08 eV, as in HSE06. The band gap in HSE06 is 5.03 eV, and without phonons nothing is absorbed between the two.", "The transition across r²SCAN's least direct gap, at Γ, is allowed: its Kane energy 2|p|²/m is 2.28 eV, as a mean over polarisations. That is summed over the 4 transitions within about 0.03 eV of the lowest.", "Up to 12 eV, the mean ε₂, smoothed, has a peak of 6.5 at 9.8 eV.", "The onsets share the error of HSE06's gap. In our tests on crystals other than halides to which it gave 4 to 6 eV, HSE06 missed 14 measured band gaps by 0.4 eV on average, nearly always too narrow, and 28 edges of absorption by as much, either way."], "on_the_method": {"known_error": "We have no test with 4f electrons held in the core, and in our tests on 54 other crystals with direct gaps over 1.2 eV, it missed the refractive index measured below the gap by 3% on average."}}, "run_times": {"this_property": ["Our DFT code, HSE06 single point with band energies (40 atoms, 2×2×2 k-mesh, bands at 3 k-points): 7.3 min on 16 vCPUs (AMD EPYC).", "Our DFT code, r²SCAN single point with independent-particle optics (40 atoms, 3×3×3 k-mesh, 221 empty bands): 4.4 min on 16 vCPUs (AMD EPYC).", "Our DFT code, r²SCAN single point with independent-particle optics (40 atoms, 3×3×3 k-mesh, 1 k-point for the optics, 157 empty bands): 58 s on 4 vCPUs (AMD EPYC).", "Together these used 3.2 vCPU-hours."]}}